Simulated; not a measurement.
{"material": "amorphous SiO₂/largely crystalline HfO₂ with an oxide layer of 75% Tl and 25% La", "family": "dipole layers between amorphous silica and largely crystalline hafnia", "design": {"dopant": "Tl", "codopant": "La", "share": 25}, "added_cations_1e14_per_cm2": {"La": 1.81, "Tl": 5.44}, "method": "Learned potentials made this structure. NEP89 quenched the two films, and PET-MAD relaxed them, and then, with every mass set to 25 u, melted the middle of the stack at 5000 K, held it at 3200 K for 4.5 ps, cooled it to 1400 K in 9 ps and then to 100 K, and relaxed it. r²SCAN at 500 eV (PAW, Γ point, dipole correction) then relaxed it for up to 12 steps, towards 0.12 eV/Å. Atoms tagged 0 stayed where the potentials put them, and those tagged 2 moved as one body. The undoped stacks' and crystalline oxides' values were calculated beforehand in the DFT code, with the same PAW files. A threshold shift is the vacuum step of a blank, which is the same stack with a layer of HfO₂, less this stack's.", "check_against_measurements": "This method missed its check: for six elements, differences between mean shifts were 0.32 V off, where 0.25 was allowed and predicting no change gives 0.44. That supports a large change's direction, and not its size. The other quantities are unchecked. No measured shift was compared for Tl.", "limits": "There is no silicon channel, gate metal or fixed charge, and the layer was put at the interface by hand. The potentials have no explicit long-range electrostatics. PET-MAD's energies favour large dipoles more than r²SCAN's do, so it probably exaggerates differences between layers. The slab's free faces can set its gap. The melt's height is fixed by an assumed volume for each oxide, which the added thickness mostly repeats.", "note": "This is one small glass. Its step scatters from glass to glass by 0.6 to 1.2 V, depending on the layer, so only the mean of many is a prediction. A state's shares are as the DFT code divides it among the atoms, and another division would give other shares.", "zero_of_the_shifts": "The blank only adds HfO₂ to HfO₂, which should shift nothing, yet its vacuum step lies 0.26 ± 0.05 V from that of the stack with no layer, for an unknown cause. So the zero of these shifts is unsure by about that much, and those from the blank were mostly more negative than the measured ones.", "threshold_shift_of_all_cells_V": {"mean": -1.09, "standard_error": 0.087, "cells": 125, "mean_from_the_stack_with_no_layer": -0.82}, "r2SCAN": {"vacuum_step_hafnia_less_silica_eV": 0.267, "slab_gap_eV": 2.79, "highest_filled_state_shares": {"O": 0.76, "Si": 0.0, "Hf": 0.04, "Tl": 0.2, "La": 0.01}, "lowest_empty_state_shares": {"O": 0.28, "Si": 0.01, "Hf": 0.02, "Tl": 0.69, "La": 0.01}, "threshold_shift_V": -1.321, "largest_force_left_eV_per_angstrom": 0.099, "dopants": {"La": {"effective_coordination_number": 5.08, "oxygen_bond_angstrom": 2.368, "share_of_its_oxygens_on_Si": 0.0, "share_of_its_oxygens_on_Hf": 1.0}, "Tl": {"effective_coordination_number": 2.92, "oxygen_bond_angstrom": 2.579, "share_of_its_oxygens_on_Si": 0.19, "share_of_its_oxygens_on_Hf": 0.88}}, "Si_O_Si_bridges": 48, "oxygens_on_one_Si": 1, "O_O_bonds": 0}, "structure_from_the_learned_potentials": {"cell_angstrom": [10.5, 10.5, 29.0], "elements": "O Si O O O Si Si Si Si O O Si O O Si O O Si O O O Si O O O O O Si Si Si O O O O O Si O Si O Si O O O Si Si O O O Si Si O O Si O Si O O O O O O Si O O Si O O O O O O Si Hf O O Hf O Hf O Hf O O Hf O Hf O O O O O Hf Hf Hf O O Hf O O O Hf O Hf O Hf O O O O Hf Hf Hf Hf O Hf O O O Hf O O O O O Hf O Hf O O O O Hf O O O O Hf O O O O O Hf O O Tl O Tl O Tl O La O La O O Tl Tl Tl", "tags": "00010110100001111010110111100011010001011100000110011110100001100101011122221121112222111111222122112222111122111222211221212211111221112122221111111111111111", "positions_angstrom": [[9.705, 2.914, 5.159], [5.353, 4.503, 6.57], [2.316, 9.972, 5.684], [6.273, 3.681, 10.443], [0.91, 6.389, 7.499], [9.068, 6.13, 12.109], [5.208, 0.007, 11.567], [0.956, 6.766, 5.9], [1.404, 6.994, 11.553], [6.154, 0.969, 7.765], [7.594, 1.298, 5.597], [10.492, 2.656, 8.309], [0.578, 3.699, 7.214], [7.678, 8.669, 10.061], [5.008, 2.717, 10.741], [1.404, 7.161, 9.927], [2.218, 10.07, 10.073], [9.18, 1.547, 5.935], [5.273, 10.103, 9.995], [6.654, 5.392, 6.19], [1.413, 3.19, 11.289], [2.294, 9.803, 11.678], [1.204, 1.643, 8.687], [1.015, 0.061, 12.352], [8.011, 7.619, 12.45], [5.54, 1.586, 11.78], [9.844, 4.64, 11.914], [7.882, 5.614, 7.196], [3.874, 9.891, 6.22], [2.011, 6.292, 8.685], [10.472, 7.026, 12.271], [6.278, 6.318, 9.77], [5.508, 2.968, 6.053], [2.273, 5.653, 11.899], [10.183, 0.298, 5.586], [0.75, 9.684, 6.149], [4.953, 0.424, 5.517], [7.713, 7.128, 9.505], [9.308, 1.839, 7.534], [2.469, 4.349, 10.941], [10.191, 0.036, 10.068], [3.903, 3.72, 11.345], [0.666, 5.363, 5.077], [6.073, 1.426, 6.199], [3.725, 6.947, 6.382], [9.153, 5.271, 6.351], [5.13, 4.514, 8.191], [2.333, 4.84, 9.39], [10.287, 3.32, 11.202], [10.303, 4.247, 5.892], [4.221, 5.457, 5.925], [9.892, 3.318, 9.635], [1.012, 0.085, 9.098], [8.86, 10.044, 12.231], [6.319, 4.759, 9.254], [3.804, 10.355, 7.784], [9.719, 1.964, 11.908], [2.442, 7.147, 5.446], [4.506, 8.368, 6.145], [0.769, 9.697, 7.782], [0.193, 8.203, 5.683], [7.76, 8.976, 11.655], [6.345, 9.58, 12.265], [7.91, 7.113, 7.846], [4.909, 0.551, 8.734], [2.259, 8.252, 12.104], [7.689, 4.542, 8.417], [4.404, 1.941, 9.45], [3.37, 6.848, 7.979], [3.744, 10.294, 12.215], [8.722, 6.289, 10.45], [10.093, 0.425, 11.635], [0.895, 6.587, 23.485], [0.886, 2.584, 21.916], [0.894, 5.11, 22.101], [4.392, 1.333, 23.497], [2.702, 3.794, 20.244], [5.872, 10.176, 18.329], [2.644, 5.436, 23.917], [2.647, 5.057, 18.46], [7.906, 10.033, 18.731], [6.094, 8.634, 20.07], [6.142, 3.996, 22.391], [6.144, 0.184, 23.923], [0.891, 1.33, 23.496], [7.89, 10.363, 22.102], [4.584, 6.234, 18.461], [1.308, 3.453, 18.045], [9.451, 5.309, 16.763], [2.552, 8.921, 20.304], [4.393, 2.341, 19.65], [8.023, 5.918, 15.348], [7.893, 6.586, 23.487], [4.389, 7.833, 21.909], [0.892, 10.365, 22.095], [8.066, 7.937, 19.712], [2.641, 2.626, 23.871], [7.888, 2.586, 21.911], [7.372, 6.13, 19.003], [0.308, 6.916, 16.764], [6.145, 7.876, 23.864], [7.892, 1.334, 23.495], [4.394, 10.361, 22.108], [2.642, 3.994, 22.395], [2.595, 6.442, 19.963], [2.137, 5.988, 16.554], [4.219, 3.757, 18.024], [6.394, 10.081, 16.326], [6.142, 9.248, 22.392], [9.642, 9.25, 22.381], [6.045, 4.77, 18.239], [4.152, 7.79, 19.758], [6.482, 4.927, 16.238], [4.393, 6.58, 23.492], [2.636, 7.879, 23.862], [9.635, 2.63, 23.873], [7.888, 7.836, 21.902], [9.2, 5.101, 18.874], [9.679, 10.446, 16.269], [9.644, 5.441, 23.915], [4.392, 5.11, 22.102], [0.621, 5.923, 18.581], [9.643, 7.881, 23.852], [1.098, 2.457, 19.749], [4.389, 2.582, 21.912], [2.641, 9.247, 22.387], [5.949, 3.734, 20.121], [0.995, 8.518, 17.965], [9.771, 3.684, 20.222], [10.237, 1.168, 18.95], [0.874, 7.565, 19.88], [9.644, 0.186, 23.913], [6.143, 5.434, 23.915], [2.667, 1.249, 19.593], [4.28, 8.99, 18.121], [9.872, 9.857, 18.112], [2.638, 0.184, 23.916], [9.525, 6.567, 20.29], [7.892, 5.113, 22.099], [0.895, 7.835, 21.898], [6.14, 2.627, 23.866], [9.641, 3.998, 22.396], [7.865, 3.626, 18.231], [4.844, 1.321, 17.784], [3.734, 4.916, 15.156], [9.628, 7.373, 15.2], [4.587, 8.297, 15.723], [9.057, 7.881, 17.855], [2.584, 0.288, 17.333], [6.847, 7.469, 15.153], [8.215, 9.298, 15.014], [9.808, 9.087, 20.229], [7.98, 1.905, 19.727], [8.186, 5.467, 13.408], [5.859, 0.938, 19.988], [10.38, 2.676, 16.184], [5.644, 1.93, 15.646], [5.746, 6.427, 12.818]]}, "structure_after_r2SCAN": {"cell_angstrom": [10.5, 10.5, 29.0], "elements": "O Si O O O Si Si Si Si O O Si O O Si O O Si O O O Si O O O O O Si Si Si O O O O O Si O Si O Si O O O Si Si O O O Si Si O O Si O Si O O O O O O Si O O Si O O O O O O Si Hf O O Hf O Hf O Hf O O Hf O Hf O O O O O Hf Hf Hf O O Hf O O O Hf O Hf O Hf O O O O Hf Hf Hf Hf O Hf O O O Hf O O O O O Hf O Hf O O O O Hf O O O O Hf O O O O O Hf O O Tl O Tl O Tl O La O La O O Tl Tl Tl", "tags": "00010110100001111010110111100011010001011100000110011110100001100101011122221121112222111111222122112222111122111222211221212211111221112122221111111111111111", "positions_angstrom": [[9.705, 2.914, 5.159], [5.353, 4.503, 6.57], [2.316, 9.972, 5.684], [6.272, 3.675, 10.431], [0.91, 6.389, 7.499], [9.04, 6.16, 12.071], [5.173, 0.011, 11.569], [0.956, 6.766, 5.9], [1.395, 6.998, 11.541], [6.154, 0.969, 7.765], [7.594, 1.298, 5.597], [10.492, 2.656, 8.309], [0.578, 3.699, 7.214], [7.631, 8.689, 10.035], [5.001, 2.721, 10.729], [1.414, 7.17, 9.913], [2.195, 10.063, 10.07], [9.18, 1.547, 5.935], [5.246, 10.103, 9.995], [6.654, 5.392, 6.19], [1.401, 3.188, 11.276], [2.265, 9.803, 11.679], [1.204, 1.643, 8.687], [0.968, 0.048, 12.333], [8.008, 7.635, 12.405], [5.524, 1.586, 11.765], [9.852, 4.677, 11.869], [7.882, 5.614, 7.196], [3.874, 9.891, 6.22], [2.011, 6.292, 8.685], [10.452, 7.051, 12.222], [6.263, 6.324, 9.743], [5.508, 2.968, 6.053], [2.246, 5.649, 11.883], [10.183, 0.298, 5.586], [0.75, 9.684, 6.149], [4.953, 0.424, 5.517], [7.687, 7.146, 9.496], [9.308, 1.839, 7.534], [2.456, 4.35, 10.931], [10.164, 0.056, 10.045], [3.892, 3.724, 11.313], [0.666, 5.363, 5.077], [6.073, 1.426, 6.199], [3.725, 6.947, 6.382], [9.153, 5.271, 6.351], [5.13, 4.514, 8.191], [2.317, 4.837, 9.375], [10.276, 3.336, 11.195], [10.303, 4.247, 5.892], [4.221, 5.457, 5.925], [9.887, 3.325, 9.621], [0.998, 0.087, 9.102], [8.794, 10.085, 12.177], [6.319, 4.763, 9.258], [3.804, 10.355, 7.784], [9.698, 1.982, 11.889], [2.442, 7.147, 5.446], [4.506, 8.368, 6.145], [0.769, 9.697, 7.782], [0.193, 8.203, 5.683], [7.716, 8.984, 11.632], [6.302, 9.573, 12.258], [7.91, 7.113, 7.846], [4.909, 0.551, 8.734], [2.254, 8.252, 12.1], [7.689, 4.542, 8.417], [4.405, 1.944, 9.432], [3.37, 6.848, 7.979], [3.703, 10.327, 12.211], [8.714, 6.306, 10.409], [10.055, 0.439, 11.617], [0.808, 6.689, 23.336], [0.8, 2.686, 21.768], [0.808, 5.212, 21.952], [4.306, 1.435, 23.348], [2.613, 3.891, 20.093], [5.79, 10.264, 18.207], [2.558, 5.538, 23.768], [2.554, 5.171, 18.333], [7.819, 10.146, 18.59], [6.008, 8.723, 19.912], [6.056, 4.098, 22.242], [6.058, 0.286, 23.775], [0.804, 1.431, 23.348], [7.804, 10.465, 21.954], [4.502, 6.344, 18.316], [1.194, 3.58, 17.906], [9.394, 5.392, 16.644], [2.463, 9.024, 20.151], [4.313, 2.442, 19.497], [7.959, 5.934, 15.25], [7.807, 6.687, 23.339], [4.303, 7.935, 21.761], [0.806, 10.467, 21.947], [7.978, 8.031, 19.561], [2.555, 2.728, 23.723], [7.801, 2.688, 21.763], [7.289, 6.24, 18.824], [0.243, 7.016, 16.625], [6.059, 7.978, 23.716], [7.806, 1.436, 23.347], [4.307, 10.463, 21.96], [2.556, 4.096, 22.247], [2.51, 6.547, 19.828], [2.063, 6.074, 16.413], [4.114, 3.87, 17.857], [6.259, 10.082, 16.197], [6.056, 9.35, 22.244], [9.555, 9.352, 22.233], [5.964, 4.868, 18.098], [4.064, 7.89, 19.626], [6.386, 4.964, 16.088], [4.307, 6.682, 23.343], [2.55, 7.98, 23.714], [9.549, 2.732, 23.724], [7.802, 7.938, 21.754], [9.129, 5.201, 18.742], [9.571, 10.55, 16.133], [9.557, 5.543, 23.766], [4.306, 5.211, 21.953], [0.538, 6.055, 18.445], [9.557, 7.983, 23.704], [1.006, 2.56, 19.605], [4.303, 2.684, 21.763], [2.555, 9.349, 22.239], [5.863, 3.837, 19.955], [0.904, 8.642, 17.805], [9.692, 3.786, 20.079], [10.154, 1.288, 18.791], [0.799, 7.689, 19.739], [9.558, 0.288, 23.764], [6.056, 5.536, 23.767], [2.585, 1.364, 19.367], [4.169, 9.11, 17.997], [9.785, 9.971, 17.98], [2.552, 0.286, 23.767], [9.432, 6.678, 20.135], [7.806, 5.215, 21.951], [0.808, 7.937, 21.75], [6.053, 2.729, 23.718], [9.554, 4.1, 22.247], [7.788, 3.731, 18.084], [4.863, 1.466, 17.624], [3.629, 4.737, 15.148], [9.538, 7.414, 15.057], [4.445, 8.205, 15.715], [8.956, 8.002, 17.673], [2.546, 0.409, 17.142], [6.754, 7.459, 15.025], [8.106, 9.333, 14.962], [9.725, 9.192, 20.069], [7.876, 2.013, 19.582], [8.129, 5.455, 13.312], [5.75, 1.024, 19.866], [10.282, 2.801, 16.074], [5.717, 1.937, 15.496], [5.662, 6.466, 12.912]]}, "run_times": ["melt and quench of 2 cells with the learned potential PET-MAD, 64 runs (158 atoms): 2,806 to 4,915 s each on 4 vCPUs (AMD EPYC, Intel Xeon).", "r²SCAN relaxation, 125 runs (158 atoms): 82 to 870 s each on 16 vCPUs (AMD EPYC, Intel Xeon).", "HSE06 single point, 4 runs (158 atoms): 416 to 994 s each on 16 vCPUs (AMD EPYC, Intel Xeon)."]}